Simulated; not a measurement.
{"formula": "Ba6NiPdAu2", "space_group": "R3", "property": "relaxed structure and formation energy", "method": {"name": "r²SCAN", "program": "dft", "known_error": "On alloys and other crystals with few anions or none in our tests, it missed measured formation enthalpies by 0.05 eV per atom and volumes by 1.5% on average. Its competing phases and elements may have used any of our builds. Put on one zero, their energies agreed within 0.13 meV per atom in nine of ten, but about one magnetic run in fifty ended in another state."}, "notes": ["A learned potential took the relaxation's first steps, and DFT finished it. No distortion of lower symmetry was looked for, except any that an order of spins or orbitals brings, so the crystal may be unstable against one.", "The values with spin–orbit coupling rest on a further run, with no atom moved. All the others leave it out.", "The hull is built from a list of measured and predicted phases of these elements, in the same method. Most of those were relaxed by a learned potential and then loosely by DFT, which in a few left the potential's cell as it was.", "In our tests the cohesive energies of 22 transition metals missed by 0.4 eV per atom on average, and a compound carries its elements' errors in proportion.", "The states at the Fermi level are averaged over about 0.1 eV.", "A label such as Ba1 counts that element's sites, in the structure's order.", "Our list of phases has no other structure of this formula, so none was compared."], "structure": {"cell": {"a": 7.995, "c": 22.389}, "sites": [["Ba", "9b", 0.0014, 0.3572, 0], ["Ba", "9b", 0.0103, 0.6494, 0.4983], ["Ni", "3a", 0, 0, 0.7455], ["Pd", "3a", 0, 0, 0.2458], ["Au", "3a", 0, 0, 0.4248], ["Au", "3a", 0, 0, 0.9262]], "relaxed_in": "r²SCAN", "before_relaxation": {"source": "a calculated one from the Alexandria database", "space_group": "R3", "cell": {"a": 8.084, "c": 22.562}, "sites": [["Ba", "9b", 0.0002, 0.3545, 0], ["Ba", "9b", 0.0086, 0.6502, 0.4983], ["Ni", "3a", 0, 0, 0.7469], ["Pd", "3a", 0, 0, 0.2466], ["Au", "3a", 0, 0, 0.4237], ["Au", "3a", 0, 0, 0.9251]]}}, "values": {"formation_energy_eV_per_atom": -0.391, "energy_above_hull_meV_per_atom": 87, "cohesive_energy_eV_per_atom": 3.17, "band_gap_eV": 0.0, "states_at_fermi_level_per_eV_per_atom": 0.47, "unenhanced_sommerfeld_coefficient_mJ_per_K2_per_mol_of_atoms": 1.12, "density_g_per_cm3": 5.56, "volume_Å3_per_atom": 41.31, "magnetic_order": "none", "formation_energy_with_spin_orbit_eV_per_atom": -0.385, "band_gap_with_spin_orbit_eV": 0.0, "states_at_fermi_level_with_spin_orbit_per_eV_per_atom": 0.49, "dimensions_of_bonding": 3, "is_polar": true, "nearest_neighbours_Å": {"Ba–Ni": 3.13, "Ba–Pd": 3.2, "Ba–Au": 3.29}, "neighbours": {"Ba1": "1 Ni at 3.13 Å, 1 Pd at 3.23 Å and 2 Au at 3.29 Å", "Ba2": "1 Ni at 3.17 Å, 1 Pd at 3.20 Å and 2 Au at 3.29 Å", "Ni": "6 Ba (3 at 3.13 and 3 at 3.17 Å) [octahedron]", "Pd": "6 Ba (3 at 3.20 and 3 at 3.23 Å) [octahedron]", "Au1": "6 Ba at 3.29 Å [octahedron, angles 85 to 97°]", "Au2": "6 Ba at 3.29 Å [octahedron, angles 83 to 97°]"}, "lowest_mixture_of_other_formulas": [{"formula": "Ba6PdAu2", "space_group": "Pnnm", "share_of_atoms": 0.9, "formation_energy_eV_per_atom": -0.531, "structure_is_from": "Alexandria"}, {"formula": "Ni", "share_of_atoms": 0.1}], "energy_above_that_mixture_meV_per_atom": 87}, "notes_on_the_results": {"notes": ["The formation energy is relative to bcc Ba, ferromagnetic fcc Ni, fcc Pd (ferromagnetic in r²SCAN, unlike the real metal; the moments lower that metal by about 10 meV per Pd atom) and fcc Au.", "No lower state came from starting with parallel spins."]}, "run_times": {"relaxation_and_ground_state": ["The learned potential PET-OMat, first guess at the structure, which DFT may not use (10 atoms): 7 s on 4 vCPUs (Intel Xeon).", "r²SCAN single point, 2 runs (10 atoms): 19 s (98 k-points, light settings) and 60 s (25 k-points, spin-polarised) on 4 vCPUs (AMD EPYC).", "r²SCAN single point, 2 runs (10 atoms, 98 k-points, spin-polarised, light settings): 13 to 17 s each on 16 vCPUs (AMD EPYC).", "r²SCAN relaxation, 2 runs (10 atoms, 4 steps): 14 s (100 k-points) and 29 s (245 k-points) on 16 vCPUs (AMD EPYC).", "r²SCAN single point with band energies (10 atoms, 5×5×5 k-mesh, bands at 112 k-points): 26 s on 16 vCPUs (AMD EPYC).", "r²SCAN single point with density of states (10 atoms, 4×4×4 k-mesh, 8×8×8 k-mesh for the density of states): 21 s on 16 vCPUs (AMD EPYC).", "r²SCAN+SOC single point with density of states (10 atoms, 4×4×4 k-mesh, 8×8×8 k-mesh for the density of states): 63 s on 16 vCPUs (AMD EPYC).", "Together these used 55 vCPU-minutes."]}}